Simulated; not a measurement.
{"formula": "InSbSe", "space_group": "Pm", "property": "quasiparticle band gap", "method": {"name": "G₀W₀ from r²SCAN, without phonons or spin–orbit coupling, but for the values that name the coupling", "program": "dft", "known_error": "In our tests on 16 semiconductors with heavy atoms, none an oxide, G₀W₀ from r²SCAN missed the measured band gap by 0.2 eV on average without spin–orbit coupling, and by 0.13 with it."}, "notes": ["For the gap with spin–orbit coupling, each band edge is moved as the coupling moves it in r²SCAN.", "The DFT code gives the quasiparticle levels, and our own scripts extrapolate them in plane waves and k-points and interpolate them onto a denser mesh of k-points.", "Coordinates of k are in the reciprocal axes of the conventional cell."], "structure": {"cell": {"a": 6.799, "b": 4.072, "c": 7.56, "beta": 106.9}, "sites": [["In", "1a", 0, 0, 0], ["In", "1b", 0.4662, 0.5, 0.0224], ["Sb", "1a", 0.2002, 0, 0.3854], ["Sb", "1b", 0.4986, 0.5, 0.401], ["Se", "1a", 0.5966, 0, 0.864], ["Se", "1b", 0.0806, 0.5, 0.8069]], "relaxed_in": "r²SCAN+rVV10", "starting_structure": "a calculated one from the Alexandria database"}, "values": {"band_gap_eV": 1.6, "gap_type": "indirect", "valence_top_at": "zone-boundary point k = (0.5, 0, 0)", "conduction_bottom_at": "Γ", "least_direct_gap_eV": 1.89, "least_direct_gap_at": "Γ", "numerical_error_eV": 0.06, "quasiparticle_weight_at_valence_top": 0.77, "quasiparticle_weight_at_conduction_bottom": 0.79, "gap_between_the_same_states_in_r²SCAN_eV": 1.08, "gap_between_the_same_states_with_bare_exchange_eV": 5.5, "band_gap_with_spin_orbit_eV": 1.57, "least_direct_gap_with_spin_orbit_eV": 1.83}, "ground_state": {"method": "r²SCAN+rVV10", "program": "dft", "energy_above_hull_meV_per_atom": 29, "band_gap_eV": 1.06, "band_gap_with_spin_orbit_eV": 1.03, "magnetic_order": "none"}, "notes_on_the_results": {"notes": ["G₀W₀ starts from r²SCAN without rVV10, whose gap on this structure is 1.08 eV.", "On 64 k-points, with the screening and the empty bands cut off at 100 eV, G₀W₀'s gap is an unconverged 1.61 eV. Extrapolating the mesh, from 30 and 64 points, changes that by +0.01 eV. Extrapolating the basis, by runs with harder PAW files and cutoffs of up to 260 eV on a coarser mesh, and by a remainder that is fitted to higher cutoffs in small cells, changes it by −0.02 eV. The numerical error is about ±0.06 eV, mostly from the basis."]}, "run_times": {"this_property": ["G₀W₀@r²SCAN quasiparticle energies with their ground state, 5 runs (6 atoms): from 8 s (2 k-points, 499 bands, 100 eV screening cutoff) to 62 s (30 k-points, 499 bands, 100 eV screening cutoff) on 4 vCPUs (AMD EPYC), summing to 2.4 min.", "G₀W₀@r²SCAN quasiparticle energies with their ground state (6 atoms, 64 k-points, 499 bands, 100 eV screening cutoff): 59 s on 16 vCPUs (Intel Xeon).", "r²SCAN+rVV10 single point with band energies, 2 runs (6 atoms, 50 k-points): 8 s (bands at 24 k-points) and 11 s (bands at 2 k-points) on 4 vCPUs (AMD EPYC).", "r²SCAN single point, 2 runs (6 atoms): 9 s (50 k-points) and 12 s (200 k-points) on 4 vCPUs (AMD EPYC).", "r²SCAN single point with band energies, 3 runs (6 atoms, 50 k-points): from 6 s (bands at 2 k-points) to 22 s (bands at 103 k-points) on 4 vCPUs (AMD EPYC), summing to 36 s.", "r²SCAN+SOC single point with band energies (6 atoms, 50 k-points, with a search for the band edges over many further k-points): 39 s on 4 vCPUs (Intel Xeon 6975P-C).", "Together these used 33 vCPU-minutes."]}}